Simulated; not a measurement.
{"formula": "TaWMn4", "space_group": "F-43m", "property": "orbital make-up of the electronic states", "method": {"name": "r²SCAN, with Löwdin's projections of the states", "program": "our DFT code", "known_error": "In our tests on 61 crystals, our DFT code and VASP agreed within 0.05 eV on a centre and 1 point on a share nine times in ten, but another choice of orbitals often changes a share by 10 to 60% of itself, and typically moves a centre by 0.1 eV, or by 0.3 for an early metal's d and 0.7 for a metal's p."}, "notes": ["Our DFT code projects the states on free atoms' orbitals, made orthogonal by Löwdin's method, and our own script averages over energy, so counts and shares are approximate.", "A shell's centre is the mean energy of the middle 80% of its filled states, over all its element's atoms, and its marks are the means around their 10% and 90% points. Its count includes its share of the bonds, so a formally empty shell has one too.", "Energies are from the Fermi level, and states are counted down to −12 eV, or −17 for Ta 5d and W 5d. A shell may have gaps between its marks, so its centre is a mean and needn't be a level. Weight in a distant band can pull a mark far out, and the centre too.", "Densities of states are of both spins, and are converged to about 5%, except beside narrow peaks and in dips. Those at the Fermi level are averaged over about 0.1 eV, so beside a steep edge they take in its tail.", "The rest of the states lies in shells that aren't named, such as most elements' outer s, or in no orbital, as between the atoms. Most metals' empty p shells aren't projected on, so their neighbours' counts and shares take in part of that weight.", "These states are calculated without spin–orbit coupling, which would split Ta 5d and W 5d.", "The remaining notes are on the crystal's structure and ground state.", "r²SCAN can give a metal moments that are too large, or that the real one lacks, and can choose the wrong order."], "caution": "The crystal's structure or ground state is in some doubt; see the notes after the results.", "structure": {"cell": {"a": 6.825}, "sites": [["Ta", "4a", 0, 0, 0], ["W", "4c", 0.25, 0.25, 0.25], ["Mn", "16e", 0.6254, 0.6254, 0.6254]], "relaxed_in": "r²SCAN", "starting_structure": "a calculated one from the Alexandria database"}, "values": {"filled_shells": {"Ta 5d": {"electrons_per_atom": 4.1, "centre_eV": -2.52, "lower_mark_eV": -4.8, "upper_mark_eV": -0.6}, "W 5d": {"electrons_per_atom": 5.1, "centre_eV": -2.52, "lower_mark_eV": -4.7, "upper_mark_eV": -0.6}, "Mn 3d": {"electrons_per_atom": 5.8, "centre_eV": -2.32, "lower_mark_eV": -4.3, "upper_mark_eV": -0.6}}, "states_at_the_fermi_level_per_eV_per_atom": 0.94, "mean_states_per_eV_per_atom_in_ranges_from_the_fermi_level": {"−1.5 to 0 eV": 1.15, "−0.3 to 0 eV": 0.97, "0 to 0.3 eV": 0.84, "0 to 1.5 eV": 0.99}, "shares_at_the_fermi_level_percent": {"Mn 3d": 61, "W 5d": 15, "Ta 5d": 14, "the rest": 10}, "states_at_the_fermi_level_per_eV_per_atom_of_its_element": {"Ta 5d": 0.77, "W 5d": 0.82, "Mn 3d": 0.86}}, "ground_state": {"method": "r²SCAN", "program": "our DFT code", "energy_above_hull_meV_per_atom": 103, "magnetic_order": "antiferromagnetic"}, "notes_on_the_results": {"notes": ["Within 1.5 eV of the Fermi level the density of states, per eV and atom and averaged over about 0.1 eV, is highest (1.52) at −1.00 eV. Within 1.5 eV of the Fermi level it is lowest (0.78) at −0.30 eV.", "The remaining notes are on the crystal's structure and ground state.", "Another structure of this formula, one built by analogy with a form of TaWFe₄, in space group P-3m1, lies 45 meV per atom below the crystal.", "In its magnetic order, a distortion strains the crystal by up to 1.4% and shifts atoms by up to 0.06 Å, which is averaged out in the structure that is given."]}, "run_times": {"this_property": ["Our DFT code, r²SCAN single point with density of states (12 atoms, 9×9×9 k-mesh, 16×16×16 k-mesh for the density of states, spin-polarised): 3.3 min on 16 vCPUs (Intel Xeon)."]}}